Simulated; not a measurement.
{"formula": "Ru2Rh2Pt", "space_group": "P-3m1", "property": "plasma frequency and Fermi velocity", "method": {"name": "r²SCAN", "program": "The DFT code and BoltzTraP2 26.3.1", "known_error": "In our tests on 28 metals, its plasma frequencies missed the measured ones by 13% in the median and were mostly too high, most of all in the magnets Fe and FeSn, at 1.7 and 2.6 times the measured."}, "notes": ["BoltzTraP2 interpolated the bands from 2148 irreducible k-points. The sums over the Fermi surface are at 300 K, without spin–orbit coupling. The plasma frequency is Drude's, unscreened. All electrons are taken to have one mean free path λ, which isn't calculated. Correlations that make electrons heavier are left out."], "values": {"plasma_frequency_eV": 7.07, "rms_fermi_velocity_1e5_m_per_s": 5.37, "resistivity_times_mean_free_path_1e-16_ohm_m2": 5.66, "lowest_plasma_frequency_eV": 4.82, "highest_plasma_frequency_eV": 7.97, "resistivity_times_mean_free_path_along_best_axis_1e-16_ohm_m2": 4.53, "resistivity_times_mean_free_path_along_worst_axis_1e-16_ohm_m2": 11.3}, "structure": {"cell": {"a": 2.712, "c": 10.958}, "sites": [["Ru", "2d", "1/3", "2/3", 0.4051], ["Rh", "2d", "1/3", "2/3", 0.7883], ["Pt", "1a", 0, 0, 0]], "relaxed_in": "r²SCAN", "starting_structure": "a calculated one from the Alexandria database"}, "ground_state": {"method": "r²SCAN", "program": "dft", "energy_above_hull_meV_per_atom": 0, "magnetic_order": "none"}, "notes_on_the_results": {"notes": ["The plasma frequency is 7.97 eV in the ab plane and 4.82 along c, with a root mean square of 7.07. On their own k-mesh, these sums have 0.93 states per eV and atom at the Fermi level.", "The resistivity times λ is 4.53 × 10⁻¹⁶ Ω m² in the ab plane and 11.3 along c, with a harmonic mean of 5.66."]}, "run_times": {"this_property": ["r²SCAN single point with band energies, 5 runs (5 atoms, 900 k-points): from 14 s (bands at 147 k-points) to 21 s (bands at 320 k-points) on 4 vCPUs (AMD EPYC), summing to 85 s.", "r²SCAN single point with band energies, 3 runs (5 atoms, 900 k-points): from 6 s to 9 s (both of those: bands at 1,074 k-points) on 16 vCPUs (AMD EPYC), summing to 24 s.", "BoltzTraP2, band interpolation and Boltzmann transport, 4 runs (5 atoms): from 13 s (11 bands, 147 irreducible k-points) to 39 s (12 bands, 2,148 irreducible k-points) on 4 vCPUs (AMD EPYC), summing to 84 s.", "Together these used 18 vCPU-minutes."]}}